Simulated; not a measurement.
{"formula": "MgTiO3", "space_group": "R-3", "property": "the optical frequencies, with the atoms that move in each", "method": {"name": "lattice dynamics at Γ, starting from the crystal as relaxed in PBE", "program": "our DFT code", "run_in": "PBE", "as_run": ["Our DFT code calculated the vibrations at Γ by perturbation theory in PBE, for the relaxed crystal."], "in_general": "The harmonic frequencies at the zone centre of the primitive cell are calculated in the ground state's own method and magnetic order, for a metal or an insulator. They leave out the longitudinal shift, anharmonicity and the rest of the zone, so they can't show that a crystal is stable. Against 15 or more crystals' measurements, r²SCAN's and HSE06's highest frequency was typically 2 or 3% off, more if soft. Our DFT code gives the force constants, or VASP the forces on displaced atoms, from which our own scripts take them. The scripts impose the crystal's symmetry and the acoustic sum rule, and find the modes."}, "notes": ["Our DFT code calculated the vibrations at Γ by perturbation theory in PBE, for the relaxed crystal."], "structure": {"cell": {"a": 5.097, "c": 14.033}, "sites": [["Mg", "6c", 0, 0, 0.1452], ["Ti", "6c", 0, 0, 0.3565], ["O", "18f", 0.0166, 0.3718, 0.9201]], "relaxed_in": "PBE", "starting_structure": "a measured one from the Crystallography Open Database"}, "values": {"lowest_optical_vibration_at_Γ_in_cm⁻¹": 214, "highest_vibration_at_Γ_without_the_longitudinal_shift_in_cm⁻¹": 689}, "notes_on_the_results": {"notes": ["Optical vibrations at Γ in cm⁻¹, each with the element that has the largest share of its kinetic energy: 214 (73% Ti), 247 (×2, 48% O), 268 (×2, 81% O), 287 (72% Mg), 289 (54% O), 303 (×2, 45% Ti), 304 (×2, 57% Mg), 331 (×2, 66% Mg), 378 (98% O), 388 (54% O), 421 (×2, 93% O), 463 (×2, 64% O), 464 (99% O), 477 (61% O), 526 (×2, 85% O), 620 (×2, 83% O), 685 (92% O), 689 (98% O). In a polar crystal these are the transverse frequencies.", "Each element's frequency in cm⁻¹, if one of its atoms moved in every primitive cell, all in step, with the other atoms held, as a root mean square over sites and directions: Mg 301, Ti 340 and O 448. The root mean square of all the frequencies at Γ, with the three acoustic ones as zero, is 402 cm⁻¹."]}, "run_times": {"this_calculation": ["Our DFT code, PBE DFPT Γ-point phonons with their ground state (10 atoms, 98 k-points): 37 s on 16 vCPUs (Intel Xeon)."]}}